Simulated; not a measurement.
{"formula": "TlTaS3", "space_group": "Pnma", "property": "point defect", "of": {"defect": "P on S's site", "site": ["S", "4c", 0.3082, 0.25, 0.5]}, "method": {"name": "HSE06 supercell at one k-point, with the atoms held where r²SCAN left them after a search in PBEsol, and corrected for its size", "program": "VASP 6.6.1, with our DFT code for the band gap and the permittivities, and pydefect 0.10.1 for the correction"}, "notes": ["Only the nearest neighbours are listed, so longer bonds may be left out."], "caution": "Some of these results are doubtful; see the notes after them.", "structure": {"cell": {"a": 9.34, "b": 3.519, "c": 14.456}, "sites": [["Tl", "4c", 0.0253, 0.25, 0.1726], ["Ta", "4c", 0.3389, 0.25, 0.9305], ["S", "4c", 0.2461, 0.25, 0.7875], ["S", "4c", 0.3082, 0.25, 0.5], ["S", "4c", 0.479, 0.25, 0.0982]], "relaxed_in": "r²SCAN", "starting_structure": "a measured one from the Crystallography Open Database"}, "values": {"host_band_gap_eV": 1.09}, "ground_state": {"method": "r²SCAN", "program": "our DFT code", "energy_above_hull_meV_per_atom": 0, "magnetic_order": "none"}, "notes_on_the_results": {"notes": ["Charges from +3 to −1 were calculated, in a supercell of 60 atoms whose images lie 10.0 Å apart. There, at one mean-value k-point, away from Γ, VASP relaxed 21 defect structures with PBEsol, and then, with r²SCAN, the best at each charge that the defect held. A relaxation stops, often at its first step in the second functional, once it is predicted to gain under 4 meV more in the first or 8 meV in the second, and that gain is counted. One that runs out of steps may have up to 50 meV left. The size correction (after Kumagai and Oba) uses a static permittivity of 20 to over 200 by axis. Of three sites it is on the one that is lowest at a charge of −1, by 0.04 and 0.28 eV in PBEsol. Its other charges were started only there, and on another site its levels may differ.", "VASP then ran HSE06 on five of the defect's structures and on the perfect cell, with the atoms held. Those are the states that were stable in r²SCAN or might become so, and the hybrid hasn't tested any other charge. The valence-band top is the perfect cell's highest level, moved by r²SCAN's step from its k-point to the true top, and the gap of 1.1 eV is HSE06's by our DFT code. These values leave out spin–orbit coupling, which hardly changes the ground state's gap.", "The study in r²SCAN has these doubts. The closed shell at a charge of +1 came out unstable beside a stable open one, from whose structure it wasn't started. So a lower form or spin of it may have been missed, and its energy and levels aren't settled. That charge may be the lowest in mid-gap, so the energy there isn't settled. The hybrid ran only on its structures, so a level beside a charge of +1 isn't settled here either.", "As the Fermi level rises through the gap, the defect's charge seems to go from +3 to +2, then −1. (+3/+2) lies 0.72 eV above the valence-band top and 0.37 eV below the conduction-band bottom. (+2/−1) isn't settled: at a charge of 0, not every starting structure settled in the search for a distortion that traps its electron. The charge of −1 may not be stable at all, since the state at a charge of 0 may lie lower.", "Counting from the valence-band top, the study from r²SCAN's energies, in the same gap, has (+3/+2) at 0.72 eV; (+2/−1) at 0.79 eV. Not all of that study's levels are settled.", "At a charge of −1, it has 2 Ta at 2.43 Å, where S had 2 Ta at 2.45 Å. At a charge of +2, with one unpaired electron and 88% of the atoms' spin on three Ta, it has 2 S at 2.08 to 2.16 Å and 1 Ta at 2.60 Å, where S had 2 Ta at 2.45 Å (of which 1 Ta is now 3.44 Å away), and lies 1.9 Å off the site, and one Tl atom has moved 1.0 Å away from the defect's site. At a charge of +3, it has 2 S at 2.08 to 2.17 Å and 1 Ta at 2.61 Å, where S had 2 Ta at 2.45 Å (of which 1 Ta is now 3.31 Å away), and lies 1.7 Å off the site, and one Tl atom has moved 0.9 Å away from the defect's site.", "Not every starting structure settled in the search for a distortion that traps an electron at a charge of +1, so a lower state at a charge of 0 may have been missed.", "These further numbers aren't settled. By HSE06's own states, at +3, +2, +1, 0 and −1, (+2/−1) lies 0.11 eV below the conduction-band bottom, and (+1/0) lies 0.38 eV inside the conduction band.", "The remaining notes are on the crystal's structure and ground state.", "Without spin–orbit coupling, a narrow gap in r²SCAN of a compound of Sb, Te, Hg or Tl can be too wide as well as too narrow."], "on_the_method": {"known_error": "Only two deep acceptors' levels were checked, which were 0.06 and 0.13 eV deeper than measured."}}, "run_times": {"this_property": ["Our DFT code, r²SCAN single point (20 atoms, 20 k-points): 9 s on 4 vCPUs (AMD EPYC).", "Our DFT code, r²SCAN single point (20 atoms, 84 k-points): 19 s on 4 vCPUs (AMD EPYC).", "Our DFT code, HSE06 single point with band energies (20 atoms, 32 k-points, bands at 3 k-points): 2.1 min on 32 vCPUs (AMD EPYC).", "Our DFT code, HSE06 single point (20 atoms, 32 k-points): 93 s on 32 vCPUs (AMD EPYC).", "Our DFT code, r²SCAN single point with band energies (20 atoms, 48 k-points, bands at 4 k-points): 17 s on 4 vCPUs (AMD EPYC).", "Our DFT code, r²SCAN DFPT Γ-point phonons, permittivity and Born charges with their ground state (20 atoms, 84 k-points, 384-point k-mesh for the density and further k-points of its own for the field's response): 4.6 min on 16 vCPUs (AMD EPYC).", "Our DFT code, r²SCAN DFPT Γ-point phonons with their ground state (20 atoms, 330 k-points): 4.2 min on 16 vCPUs (AMD EPYC).", "pydefect, finite-size charge corrections, 26 runs: 3 to 5 s each on 4 vCPUs (AMD EPYC), summing to 96 s.", "Its runs, timed or not, include those on the perfect crystal, and the semilocal search for the defect's structures."]}}